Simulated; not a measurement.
{"subject": "A step of wet etching: the Ge–Si bond of Ge(OH)₃–SiH₃, attacked in water by H₂O₂, as an oxidant, with 3 further water molecules", "context": "The cluster is a free molecule that stands for one site of SiGe, with no lattice to hold it. The etchant is met in peroxide baths. Clusters and etchants are crossed systematically, so this needn't be a workable etch, and one step's rate isn't a film's etch rate.", "cluster_smiles": "[OH][Ge:1]([OH])([OH])[SiH3:2]", "etchant_smiles": "[OH:3][OH:4]", "numbered_atoms": "1 is the centre, 2 leaves it, and 3 or an atom like it attacks, and parts from 4. Protons on N, O, S and halogens are free to move, so the names are of the starting forms.", "total_charge": 0, "method": {"search": "A learned potential (OrbMol-v2), with a correction for the solvent that we fitted to DFT, searched at random for the complexes, intermediates and saddles, with protons passing directly or by way of the other molecules. It kept only paths on which the named etchant breaks the named bond, though a water may bind the centre too, and which leave the cluster's other bonds whole. So an attack by another of the molecules, on another bond or on a capping group may be faster. Most of that search ran on a quicker network that we taught to copy the potential, which then refined the lowest. A further search sought only a 1,2-shift, in which the oxidant's O binds one end of the bond, and the other end moves on to it as the oxidant splits. All structures are closed shells, so no path by way of radicals, or of the solid's own electrons and holes, was searched.", "structures_and_vibrations": "B3LYP-D4 in PySCF, in a C-PCM continuum of water with SMD's radii (but at least 2 Å for metals), then converged the lowest candidates, followed each saddle downhill to both its ends by relaxations in short steps, and gave the vibrations, by differences of its forces. Its basis is def2-SVP on H to F, and def2-TZVP on heavier atoms without the main groups' f functions, with diffuse functions on N, chalcogens and halogens. Every structure, vibration and energy here is from DFT or beyond. ", "energies": "Final energies are single points by PySCF, in the def2-TZVPD basis with density fitting, in SMD's continuum of water at 25 °C, with SMD18's radii for Br and I and at least 2 Å for each metal. Elements past Kr have def2's scalar-relativistic core potentials, and there is no other relativity, no spin–orbit coupling and no counterpoise correction. The second continuum is C-PCM, with 1.2 times the van der Waals radii (1.32 Å for H, and at least 2.4 Å for metals) and no surface tensions. The values in a vacuum are on the same structures. There most ions with two or more negative charges don't bind their last electrons, which only the basis holds in. CCSD(T) is a composite estimate of its basis limit in a vacuum, with ωB97M-V's solvation energy added: Hartree–Fock in quadruple zeta, MP2's correlation extrapolated from triple and quadruple zeta (both by PySCF), and Psi4's DLPNO-CCSD(T) less its local MP2 in triple zeta, with its normal cut-offs, but for a tight one on pairs and looser ones on triples. The bases are jun-cc-pV(n+d)Z for H, B to F and Al to Cl, cc-pwCVnZ for the d block, and aug-cc-pwCVnZ less its highest diffuse shell for the heavier p block, with core potentials from Cu on. The d block's outer cores and the heavier p block's d shells are correlated, and other cores are frozen. On 14 small reactions of ours, the local approximation was 0.014 eV (0.6% of their mean size) from canonical CCSD(T) on average, and at most 0.04 eV (3%), and bound every complex a little too weakly.", "charges_and_bond_orders": "Charges, Wiberg's bond orders (both in intrinsic atomic orbitals) and frontier levels are ωB97M-V's in SMD. Atoms are numbered by their lines in that point's own structure, and angles are in degrees.", "free_energies": "A free energy adds to each method's energy the zero-point and thermal terms of a rigid rotor and harmonic oscillator, with Grimme's free-rotor entropy for soft modes, at 1 mol/L. Each state is the lowest arrangement that was found for it, with no symmetry number or entropy of conformers, so values are for one bond. Changes of conformer and of hydrogen bonds, the moves of protons away from an intermediate's centre or within the reactants' and products' complexes, and a metal's uptake of water are all taken to be fast.", "barriers_and_rates": "The barrier is the largest rise in free energy along the path, from the separate reactants, their complex, or any intermediate that is reached before that rise's top. B3LYP-D4, with estimated thermal terms, judges which minima off the path are so reached. But where such a minimum seemed deep enough to raise the barrier, and its way in lay within about 30 kJ/mol of that top, ωB97M-V at 25 °C settles it for all methods. Every method's barrier is along the path that is lowest by ωB97M-V, which needn't be its own lowest. Rates are Eyring's, with no tunnelling or recrossing. The continuum is that of pure water at 25 °C at every temperature, which is a rough stand-in for a hot or concentrated bath, and its own entropy is counted in the energy. Bringing molecules together costs a gas's entropy here, so a barrier from the separate reactants probably grows too fast with temperature, by roughly 15 kJ/mol in 100 K, and these rates give no reliable activation energy."}, "known_errors": "These calculations missed their check against measurements, in every method. On 31 measured rates of molecules in water, ωB97M-V's barriers are 13 kJ/mol (17%) off on average, which is over a hundredfold in rate. It orders 49 of 53 clearly different pairs of molecules' rates rightly, but its differences are about as far off as the measured ones are large. Against 19 etch rates of Si, Ge and their compounds, each taken as one site's barrier, it's 27 kJ/mol (30%) off, and orders only 16 of 21 clear pairs rightly, so it doesn't predict selectivities. Its 22 activation energies are 30 kJ/mol (51%) too low on average. No molecule tested an oxidation, fluoride's attack on Si, or any bond of Si or Ge but Si–O, and nothing tested HfO₂, ZrO₂, a low-k film or any III–V compound but AlN. For bonds of Ge, ωB97M-V rightly makes SiGe slower than Si in TMAH, but with a barrier 40 kJ/mol (46%) too high. That of Ge in H₂O₂ is 57 (83%) too high, which wrongly makes it slower than Si there, though it really etches far faster. In our oxidations by peroxides, ωB97M-V is on average 14 kJ/mol (about 12% of the barrier) above CCSD(T) at 100 highest saddles whose O–O is over 1.7 Å, by up to 49, but on average level with it at 292 shorter ones. So a barrier with a long O–O is probably too high, and its choice between two mechanisms with unlike O–O lengths is unreliable. The products' complex is the lowest oxidised form that was found, which may lie further steps beyond the last saddle. In our own tests, three new searches in place of the one, with an earlier and less thorough way of following them up, moved 102 barriers by 4 kJ/mol (6%) on average, 13 of them by over 10, and by at most 26. Converging and vibrating the structures again in a triple-zeta basis on every atom moved 21 smaller cases' barriers by 1.2 kJ/mol (1.4%) on average, and by at most 4. The forces leave out the grid's response. Adding it, on a finer grid, moved 34 structures' free energies by 0.3 kJ/mol on average (0.4% of a typical barrier), and by at most 3.", "separate_reactants": {"about": "The zero of every level is the cluster alone at 1 mol/L, and the etchant together with its waters at 1 mol/L, each in the continuum.", "cluster": {"centre": "Ge2", "centre's_charge": 1.35, "centre's_neighbours": [{"atoms": "Ge2–Si5", "group": "SiH₃, which leaves", "length_ang": 2.4, "bond_order": 0.9, "charge": 0.41}, {"atoms": "Ge2–O1", "group": "OH", "length_ang": 1.802, "bond_order": 0.75, "charge": -0.89, "hydrogen_bonds_accepted": 0, "angle_from_the_leaving_atom": 115}, {"atoms": "Ge2–O3", "group": "OH", "length_ang": 1.795, "bond_order": 0.76, "charge": -0.88, "hydrogen_bonds_accepted": 0, "angle_from_the_leaving_atom": 117}, {"atoms": "Ge2–O4", "group": "OH", "length_ang": 1.808, "bond_order": 0.73, "charge": -0.89, "hydrogen_bonds_accepted": 0, "angle_from_the_leaving_atom": 114}], "highest_filled_eV": -10.209, "lowest_empty_eV": 0.716}, "etchant_with_its_waters": {"molecules": "H₂O₂ + 3 H₂O", "highest_filled_eV": -10.452}}, "mechanism": "oxidation in several steps", "lowest_path_found": [{"point": "the reactants' complex", "molecules": "GeSiH₆O₃ + H₂O₂ + 3 H₂O", "free_energy_at_25_C_kJ_per_mol": {"ωB97M-V": 18.8, "PBE0-D3(BJ)": 15.9, "r²SCAN-D4": 13.9, "LC-ωPBE-D3(BJ)": 21.3, "ωB97M-V in C-PCM": 13.6}, "energy_without_thermal_terms_by_ωB97M-V_kJ_per_mol": -43.5, "centre": "Ge2", "centre's_charge": 1.3, "centre's_neighbours": [{"atoms": "Ge2–Si5", "group": "SiH₃, which leaves", "length_ang": 2.389, "bond_order": 0.93, "charge": 0.44}, {"atoms": "Ge2–O1", "group": "OH", "length_ang": 1.813, "bond_order": 0.72, "charge": -0.86, "hydrogen_bonds_accepted": 1, "angle_from_the_leaving_atom": 116}, {"atoms": "Ge2–O3", "group": "OH", "length_ang": 1.799, "bond_order": 0.78, "charge": -0.9, "hydrogen_bonds_accepted": 0, "angle_from_the_leaving_atom": 112}, {"atoms": "Ge2–O4", "group": "OH", "length_ang": 1.799, "bond_order": 0.78, "charge": -0.9, "hydrogen_bonds_accepted": 0, "angle_from_the_leaving_atom": 110}], "imaginary_modes_counted_as_real_per_cm": ["18i"]}, {"point": "saddle 1", "what": "Between the two ends of its descents, Si5–O6 forms, H21 moves from O10 to O9 and H23 moves from O6 to O10.", "unstable_mode_per_cm": "309i", "that_mode_mostly_changes": ["O9–H21", "O10–H21"], "free_energy_at_25_C_kJ_per_mol": {"ωB97M-V": 74.3, "PBE0-D3(BJ)": 65.1, "r²SCAN-D4": 54.2, "LC-ωPBE-D3(BJ)": 77.6, "ωB97M-V in C-PCM": 70.8}, "energy_without_thermal_terms_by_ωB97M-V_kJ_per_mol": 13.9, "centre": "Ge2", "centre's_charge": 1.27, "centre's_neighbours": [{"atoms": "Ge2–Si5", "group": "SiH₃(O), which leaves", "length_ang": 2.418, "bond_order": 0.85, "charge": 0.55}, {"atoms": "Ge2–O1", "group": "OH", "length_ang": 1.838, "bond_order": 0.68, "charge": -0.85, "hydrogen_bonds_accepted": 1, "angle_from_the_leaving_atom": 116}, {"atoms": "Ge2–O3", "group": "OH", "length_ang": 1.815, "bond_order": 0.74, "charge": -0.85, "hydrogen_bonds_accepted": 1, "angle_from_the_leaving_atom": 117}, {"atoms": "Ge2–O4", "group": "OH", "length_ang": 1.816, "bond_order": 0.74, "charge": -0.89, "hydrogen_bonds_accepted": 0, "angle_from_the_leaving_atom": 118}], "other_changing_bonds": [{"atoms": "Si5–O6", "length_ang": 1.986, "bond_order": 0.3}, {"atoms": "O6–H23", "length_ang": 1.458, "bond_order": 0.23}, {"atoms": "O9–H21", "length_ang": 1.294, "bond_order": 0.35}, {"atoms": "O10–H21", "length_ang": 1.137, "bond_order": 0.49}, {"atoms": "O10–H23", "length_ang": 1.052, "bond_order": 0.61}]}, {"point": "intermediate 1", "what": "an intermediate with the bond whole", "molecules": "GeSiH₇O₅⁻ + H₃O⁺ + 2 H₂O", "free_energy_at_25_C_kJ_per_mol": {"ωB97M-V": 73.1, "PBE0-D3(BJ)": 65.6, "r²SCAN-D4": 55.5, "LC-ωPBE-D3(BJ)": 79.5, "ωB97M-V in C-PCM": 69.9}, "energy_without_thermal_terms_by_ωB97M-V_kJ_per_mol": 6.6, "centre": "Ge2", "centre's_charge": 1.25, "centre's_neighbours": [{"atoms": "Ge2–Si5", "group": "SiH₃(O), which leaves", "length_ang": 2.432, "bond_order": 0.82, "charge": 0.58}, {"atoms": "Ge2–O1", "group": "OH", "length_ang": 1.853, "bond_order": 0.66, "charge": -0.83, "hydrogen_bonds_accepted": 1, "angle_from_the_leaving_atom": 116}, {"atoms": "Ge2–O3", "group": "OH", "length_ang": 1.82, "bond_order": 0.73, "charge": -0.85, "hydrogen_bonds_accepted": 1, "angle_from_the_leaving_atom": 118}, {"atoms": "Ge2–O4", "group": "OH", "length_ang": 1.817, "bond_order": 0.74, "charge": -0.89, "hydrogen_bonds_accepted": 0, "angle_from_the_leaving_atom": 119}]}, {"point": "saddle 2", "what": "Between the two ends of its descents, Ge2–Si5 breaks and H19 moves from O8 to O3.", "unstable_mode_per_cm": "132i", "that_mode_mostly_changes": ["Ge2–Si5"], "free_energy_at_25_C_kJ_per_mol": {"ωB97M-V": 78.0, "PBE0-D3(BJ)": 73.6, "r²SCAN-D4": 59.6, "LC-ωPBE-D3(BJ)": 92.3, "ωB97M-V in C-PCM": 76.7}, "energy_without_thermal_terms_by_ωB97M-V_kJ_per_mol": 13.4, "centre": "Ge2", "centre's_charge": 1.11, "centre's_neighbours": [{"atoms": "Ge2–Si5", "group": "SiH₃(O), which leaves", "length_ang": 2.589, "bond_order": 0.62, "charge": 0.69}, {"atoms": "Ge2–O1", "group": "OH", "length_ang": 1.865, "bond_order": 0.66, "charge": -0.86, "hydrogen_bonds_accepted": 1, "angle_from_the_leaving_atom": 113}, {"atoms": "Ge2–O3", "group": "OH", "length_ang": 1.883, "bond_order": 0.62, "charge": -0.82, "hydrogen_bonds_accepted": 1, "angle_from_the_leaving_atom": 123}, {"atoms": "Ge2–O4", "group": "OH", "length_ang": 1.843, "bond_order": 0.73, "charge": -0.9, "hydrogen_bonds_accepted": 0, "angle_from_the_leaving_atom": 125}], "other_changing_bonds": [{"atoms": "O3–H19", "length_ang": 1.479, "bond_order": 0.22}, {"atoms": "O8–H19", "length_ang": 1.047, "bond_order": 0.61}]}, {"point": "intermediate 2", "what": "an intermediate with the bond broken and nothing in its place", "molecules": "GeH₄O₃ + SiH₄O₂ + 3 H₂O", "free_energy_at_25_C_kJ_per_mol": {"ωB97M-V": -14.1, "PBE0-D3(BJ)": 1.7, "r²SCAN-D4": -8.6, "LC-ωPBE-D3(BJ)": 22.6, "ωB97M-V in C-PCM": -27.1}, "energy_without_thermal_terms_by_ωB97M-V_kJ_per_mol": -73.6, "centre": "Ge2", "centre's_charge": 0.87, "centre's_neighbours": [{"atoms": "Ge2–Si5", "group": "SiH₃(O), which leaves", "length_ang": 5.888, "bond_order": 0, "charge": 1.02}, {"atoms": "Ge2–O1", "group": "OH", "length_ang": 1.887, "bond_order": 0.7, "charge": -0.83, "hydrogen_bonds_accepted": 1, "angle_from_the_leaving_atom": 21}, {"atoms": "Ge2–O3", "group": "OH₂", "length_ang": 2.133, "bond_order": 0.41, "charge": -0.7, "hydrogen_bonds_accepted": 0, "angle_from_the_leaving_atom": 69}, {"atoms": "Ge2–O4", "group": "OH", "length_ang": 1.875, "bond_order": 0.73, "charge": -0.86, "hydrogen_bonds_accepted": 1, "angle_from_the_leaving_atom": 86}], "imaginary_modes_counted_as_real_per_cm": ["7i"]}, {"point": "saddle 3", "what": "Between the two ends of its descents, Si5–O9 forms and H19 moves from O9 to O3.", "unstable_mode_per_cm": "677i", "that_mode_mostly_changes": ["O3–H19", "O9–H19"], "free_energy_at_25_C_kJ_per_mol": {"ωB97M-V": 37.9, "PBE0-D3(BJ)": 51.4, "r²SCAN-D4": 36.5, "LC-ωPBE-D3(BJ)": 72.1, "ωB97M-V in C-PCM": 32.3}, "energy_without_thermal_terms_by_ωB97M-V_kJ_per_mol": -26.3, "centre": "Ge2", "centre's_charge": 0.86, "centre's_neighbours": [{"atoms": "Ge2–Si5", "group": "SiH₃(O)(O), which leaves", "length_ang": 4.656, "bond_order": 0, "charge": 0.99}, {"atoms": "Ge2–O1", "group": "OH", "length_ang": 1.84, "bond_order": 0.81, "charge": -0.91, "hydrogen_bonds_accepted": 0, "angle_from_the_leaving_atom": 81}, {"atoms": "Ge2–O3", "group": "OH", "length_ang": 1.957, "bond_order": 0.6, "charge": -0.78, "hydrogen_bonds_accepted": 1, "angle_from_the_leaving_atom": 47}, {"atoms": "Ge2–O4", "group": "OH₂", "length_ang": 2.11, "bond_order": 0.43, "charge": -0.69, "hydrogen_bonds_accepted": 0, "angle_from_the_leaving_atom": 49}], "other_changing_bonds": [{"atoms": "O3–H19", "length_ang": 1.238, "bond_order": 0.4}, {"atoms": "Si5–O9", "length_ang": 1.993, "bond_order": 0.33}, {"atoms": "O9–H19", "length_ang": 1.183, "bond_order": 0.45}]}, {"point": "intermediate 3", "what": "an intermediate with the bond broken and nothing in its place", "molecules": "GeH₅O₃⁺ + SiH₅O₃⁻ + 2 H₂O", "free_energy_at_25_C_kJ_per_mol": {"ωB97M-V": 15.5, "PBE0-D3(BJ)": 33.2, "r²SCAN-D4": 20.7, "LC-ωPBE-D3(BJ)": 52.4, "ωB97M-V in C-PCM": 10.6}, "energy_without_thermal_terms_by_ωB97M-V_kJ_per_mol": -56.4, "centre": "Ge2", "centre's_charge": 0.89, "centre's_neighbours": [{"atoms": "Ge2–Si5", "group": "SiH₃(O)(O), which leaves", "length_ang": 4.946, "bond_order": 0, "charge": 1.04}, {"atoms": "Ge2–O1", "group": "OH", "length_ang": 1.828, "bond_order": 0.84, "charge": -0.9, "hydrogen_bonds_accepted": 0, "angle_from_the_leaving_atom": 74}, {"atoms": "Ge2–O3", "group": "OH₂", "length_ang": 2.072, "bond_order": 0.46, "charge": -0.7, "hydrogen_bonds_accepted": 0, "angle_from_the_leaving_atom": 49}, {"atoms": "Ge2–O4", "group": "OH₂", "length_ang": 2.025, "bond_order": 0.51, "charge": -0.7, "hydrogen_bonds_accepted": 0, "angle_from_the_leaving_atom": 47}]}, {"point": "saddle 4", "what": "Between the two ends of its descents, Si5–O7 breaks and H13 moves from O4 to O7.", "unstable_mode_per_cm": "569i", "that_mode_mostly_changes": ["O4–H13", "O7–H13"], "free_energy_at_25_C_kJ_per_mol": {"ωB97M-V": 14.4, "PBE0-D3(BJ)": 31.1, "r²SCAN-D4": 18.1, "LC-ωPBE-D3(BJ)": 48.7, "ωB97M-V in C-PCM": 7.3}, "energy_without_thermal_terms_by_ωB97M-V_kJ_per_mol": -49.6, "note": "By ωB97M-V, with the thermal terms, it lies under a neighbouring minimum, and so is no barrier from that side.", "centre": "Ge2", "centre's_charge": 0.86, "centre's_neighbours": [{"atoms": "Ge2–Si5", "group": "SiH₃(O)(O), which leaves", "length_ang": 4.958, "bond_order": 0, "charge": 1.03}, {"atoms": "Ge2–O1", "group": "OH", "length_ang": 1.841, "bond_order": 0.82, "charge": -0.91, "hydrogen_bonds_accepted": 0, "angle_from_the_leaving_atom": 77}, {"atoms": "Ge2–O3", "group": "OH₂", "length_ang": 2.113, "bond_order": 0.42, "charge": -0.7, "hydrogen_bonds_accepted": 0, "angle_from_the_leaving_atom": 49}, {"atoms": "Ge2–O4", "group": "OH", "length_ang": 1.948, "bond_order": 0.61, "charge": -0.77, "hydrogen_bonds_accepted": 1, "angle_from_the_leaving_atom": 46}], "other_changing_bonds": [{"atoms": "O4–H13", "length_ang": 1.212, "bond_order": 0.42}, {"atoms": "Si5–O7", "length_ang": 2.069, "bond_order": 0.28}, {"atoms": "O7–H13", "length_ang": 1.207, "bond_order": 0.42}]}, {"point": "intermediate 4", "what": "an intermediate with the bond broken and nothing in its place", "molecules": "GeH₄O₃ + SiH₄O + H₂O₂ + 2 H₂O", "free_energy_at_25_C_kJ_per_mol": {"ωB97M-V": -26.5, "PBE0-D3(BJ)": -12.6, "r²SCAN-D4": -20.9, "LC-ωPBE-D3(BJ)": 6.4, "ωB97M-V in C-PCM": -35.2}, "energy_without_thermal_terms_by_ωB97M-V_kJ_per_mol": -87.2, "centre": "Ge2", "centre's_charge": 0.86, "centre's_neighbours": [{"atoms": "Ge2–Si5", "group": "SiH₃(O), which leaves", "length_ang": 5.451, "bond_order": 0, "charge": 1.03}, {"atoms": "Ge2–O1", "group": "OH", "length_ang": 1.89, "bond_order": 0.7, "charge": -0.83, "hydrogen_bonds_accepted": 1, "angle_from_the_leaving_atom": 19}, {"atoms": "Ge2–O3", "group": "OH₂", "length_ang": 2.089, "bond_order": 0.45, "charge": -0.71, "hydrogen_bonds_accepted": 0, "angle_from_the_leaving_atom": 74}, {"atoms": "Ge2–O4", "group": "OH", "length_ang": 1.892, "bond_order": 0.7, "charge": -0.84, "hydrogen_bonds_accepted": 1, "angle_from_the_leaving_atom": 81}]}, {"point": "saddle 5", "what": "Between the two ends of its descents, Ge2–O6 forms, O6–O7 breaks and H13 moves from O4 to O8.", "unstable_mode_per_cm": "466i", "that_mode_mostly_changes": ["O6–O7", "Ge2–O6"], "free_energy_at_25_C_kJ_per_mol": {"ωB97M-V": 70.8, "PBE0-D3(BJ)": 65.1, "r²SCAN-D4": 21.1, "LC-ωPBE-D3(BJ)": 118.6, "ωB97M-V in C-PCM": 68.5}, "energy_without_thermal_terms_by_ωB97M-V_kJ_per_mol": 23.4, "centre": "Ge2", "centre's_charge": 0.99, "centre's_neighbours": [{"atoms": "Ge2–Si5", "group": "SiH₃(O), which leaves", "length_ang": 4.877, "bond_order": 0, "charge": 1.03}, {"atoms": "Ge2–O1", "group": "OH", "length_ang": 1.867, "bond_order": 0.68, "charge": -0.84, "hydrogen_bonds_accepted": 1, "angle_from_the_leaving_atom": 42}, {"atoms": "Ge2–O3", "group": "OH", "length_ang": 1.835, "bond_order": 0.76, "charge": -0.89, "hydrogen_bonds_accepted": 0, "angle_from_the_leaving_atom": 55}, {"atoms": "Ge2–O4", "group": "OH₂", "length_ang": 2.162, "bond_order": 0.35, "charge": -0.7, "hydrogen_bonds_accepted": 0, "angle_from_the_leaving_atom": 89}, {"atoms": "Ge2–O6", "group": "OH(O)", "length_ang": 2.138, "bond_order": 0.45, "charge": -0.43, "hydrogen_bonds_accepted": 0, "angle_from_the_leaving_atom": 104}], "other_changing_bonds": [{"atoms": "O6–O7", "length_ang": 1.696, "bond_order": 0.72}]}, {"point": "the products' complex", "molecules": "GeSiH₆O₄ + 4 H₂O", "free_energy_at_25_C_kJ_per_mol": {"ωB97M-V": -426.5, "PBE0-D3(BJ)": -412.3, "r²SCAN-D4": -424.7, "LC-ωPBE-D3(BJ)": -421.0, "ωB97M-V in C-PCM": -431.9}, "energy_without_thermal_terms_by_ωB97M-V_kJ_per_mol": -490.9, "centre": "Ge2", "centre's_charge": 1.78, "centre's_neighbours": [{"atoms": "Ge2–Si5", "group": "SiH₃(O), which leaves", "length_ang": 3.181, "bond_order": 0, "charge": 1.03}, {"atoms": "Ge2–O1", "group": "OH", "length_ang": 1.757, "bond_order": 0.82, "charge": -0.89, "hydrogen_bonds_accepted": 0}, {"atoms": "Ge2–O3", "group": "OH", "length_ang": 1.771, "bond_order": 0.79, "charge": -0.86, "hydrogen_bonds_accepted": 0}, {"atoms": "Ge2–O4", "group": "OH", "length_ang": 1.763, "bond_order": 0.81, "charge": -0.89, "hydrogen_bonds_accepted": 0}, {"atoms": "Ge2–O7", "group": "O(Si)", "length_ang": 1.794, "bond_order": 0.67, "charge": -0.97, "hydrogen_bonds_accepted": 1}]}], "barrier": {"at_25_C_kJ_per_mol": {"ωB97M-V": 97.3, "PBE0-D3(BJ)": 77.7, "r²SCAN-D4": 59.6, "LC-ωPBE-D3(BJ)": 118.6, "ωB97M-V in C-PCM": 103.7}, "range_over_the_methods_kJ_per_mol": 59.0, "that_range_as_percent_of_ωB97M-V's_barrier": 61, "by_ωB97M-V_it_runs": "from intermediate 4 to saddle 5", "its_parts_by_ωB97M-V_kJ_per_mol": {"energy_in_a_vacuum": 134.2, "the_continuum": -23.6, "zero_point_energy": -11.6, "thermal_enthalpy": 2.6, "minus_T_times_entropy": -4.3}, "the_same_rise_by_the_structures'_B3LYP-D4_kJ_per_mol": 76.4}, "rates": [{"celsius": 25, "barrier_by_ωB97M-V_kJ_per_mol": 97.3, "log10_of_the_rate_per_second_with_1_mol_per_L_of_etchant": {"ωB97M-V": -4.3, "PBE0-D3(BJ)": -0.8, "r²SCAN-D4": 2.4, "LC-ωPBE-D3(BJ)": -8.0, "ωB97M-V in C-PCM": -5.4}}, {"celsius": 80, "barrier_by_ωB97M-V_kJ_per_mol": 96.5, "log10_of_the_rate_per_second_with_1_mol_per_L_of_etchant": {"ωB97M-V": -1.4, "PBE0-D3(BJ)": 0.2, "r²SCAN-D4": 2.3, "LC-ωPBE-D3(BJ)": -6.1, "ωB97M-V in C-PCM": -2.4}}], "net_reaction": {"about": "That bond's reaction with the neutral reagent, between separate molecules in the continuum with no explicit water, each at 1 mol/L but for water, which is pure. The path's own products may differ from these, as by taking up water. Against eight measured equilibria, ωB97M-V's net reactions are 28 kJ/mol (109%) too favourable for the four in which HF replaces a borate's OH, and 6 (47%) off on average for the rest.", "smiles": "OO + [OH][Ge]([OH])([OH])[SiH3] >> O + [OH][Ge]([OH])([OH])[O][SiH3]", "free_energy_at_25_C_kJ_per_mol": {"ωB97M-V": -444.8, "PBE0-D3(BJ)": -425.0, "r²SCAN-D4": -436.9, "LC-ωPBE-D3(BJ)": -441.3, "CCSD(T)": -454.4, "ωB97M-V in C-PCM": -447.8}, "energy_without_thermal_terms_by_ωB97M-V_kJ_per_mol": -458.2}, "other_saddles_or_held_points": {"about": "These are the structures' own B3LYP-D4 energies, with no thermal terms, above the reactants' complex. None is on the paths above.", "list": [{"between": ["the products' complex", "intermediate 2"], "is_a_saddle": true, "energy_kJ_per_mol": 30.0, "changing_bonds_ang": ["O–H 1.02", "Ge–O 2.35", "Si–O 2.42", "O–O 1.69"]}, {"between": ["the products' complex", "an intermediate with the bond broken and nothing in its place"], "is_a_saddle": true, "energy_kJ_per_mol": 66.8, "changing_bonds_ang": ["Ge–O 2.63", "O–O 1.63", "O–H 1.02", "O–H 1.57"]}, {"between": ["the products' complex", "intermediate 2"], "is_a_saddle": true, "energy_kJ_per_mol": 66.8, "changing_bonds_ang": ["Ge–O 2.64", "O–O 1.63", "O–H 1.06", "O–H 1.02", "O–H 1.45", "O–H 1.57"]}, {"between": ["the reactants' complex", "intermediate 2"], "is_a_saddle": true, "energy_kJ_per_mol": 78.1, "changing_bonds_ang": ["Ge–Si 2.45", "O–H 1.53", "Si–O 1.90", "O–H 1.54", "O–H 1.21", "O–H 1.03", "O–H 1.21", "O–H 1.03"]}, {"between": ["the products' complex", "an adduct"], "is_a_saddle": true, "energy_kJ_per_mol": 89.8, "changing_bonds_ang": ["Ge–Si 2.44", "Si–O 2.17", "O–O 1.51", "O–H 1.53", "O–H 1.04"]}]}, "starts_in_the_search": 13609, "series": ["Ge–SiH₃, with OH or SiH₃ on the centre, in which what changes is the number of SiH₃ groups on the centre", "Ge–SiH₃, with H or OH on the centre, in which what changes is the number of OH groups on the centre", "Ge–SiH₃, with OH or F on the centre, in which what changes is the number of F groups on the centre", "M(OH)₃–M′H₃, in which what changes is the elements M and M′", "Ge(OH)₃–SiH₃ with each etchant"], "structures_ang": {"the separate cluster": ["O -1.385 -1.308 1.090", "Ge -0.523 0.125 0.419", "O -1.978 1.059 -0.066", "O 0.119 1.086 1.810", "Si 1.091 -0.348 -1.293", "H -0.780 -2.038 1.298", "H -1.753 1.912 -0.469", "H 1.022 0.824 2.055", "H 0.416 -1.147 -2.342", "H 2.199 -1.111 -0.672", "H 1.572 0.945 -1.831"], "the reactants' complex": ["O -0.698 0.450 1.223", "Ge 0.500 -0.886 1.474", "O -0.560 -2.339 1.431", "O 1.592 -0.883 0.045", "Si 1.769 -0.770 3.495", "O -2.153 -1.627 -0.792", "O -2.666 -0.325 -0.440", "O -0.023 -0.825 -2.222", "O 0.305 2.621 -0.054", "O -0.429 1.852 -2.634", "H -0.290 1.256 0.805", "H -1.197 -2.249 0.685", "H 1.082 -0.881 -0.800", "H 2.568 0.477 3.452", "H 0.817 -0.745 4.629", "H 2.650 -1.958 3.572", "H -1.405 -1.404 -1.414", "H -1.986 0.007 0.214", "H -0.159 0.124 -2.463", "H 0.225 -1.279 -3.041", "H 0.095 2.403 -0.991", "H 1.273 2.647 -0.014", "H 0.053 2.272 -3.364", "H -1.364 2.063 -2.796"], "saddle 1": ["O 1.467 -1.475 0.246", "Ge 1.518 0.311 -0.182", "O 0.550 0.252 -1.716", "O 3.188 0.530 -0.863", "Si 0.771 1.841 1.535", "O -1.065 1.596 0.820", "O -1.275 2.030 -0.549", "O -0.961 -1.871 -2.532", "O -1.036 -2.386 0.103", "O -2.363 -0.547 0.983", "H 1.958 -1.671 1.062", "H -0.161 0.921 -1.620", "H 3.811 0.843 -0.188", "H 0.077 1.296 2.738", "H 2.176 1.926 2.140", "H 0.668 3.258 1.086", "H -0.085 -2.123 0.257", "H -1.221 3.001 -0.484", "H -0.343 -1.125 -2.323", "H -0.440 -2.497 -3.057", "H -1.744 -1.415 0.585", "H -1.119 -2.331 -0.889", "H -1.806 0.344 0.927", "H -2.564 -0.708 1.920"], "intermediate 1": ["O 1.399 -1.472 0.252", "Ge 1.491 0.326 -0.186", "O 0.546 0.248 -1.740", "O 3.179 0.472 -0.840", "Si 0.738 1.885 1.522", "O -1.031 1.672 0.834", "O -1.214 2.094 -0.544", "O -0.985 -1.866 -2.459", "O -0.971 -2.410 0.052", "O -2.421 -0.582 1.037", "H 1.873 -1.678 1.075", "H -0.151 0.933 -1.661", "H 3.786 0.844 -0.180", "H 0.058 1.385 2.757", "H 2.157 1.912 2.115", "H 0.723 3.309 1.073", "H -0.010 -2.092 0.222", "H -1.136 3.064 -0.494", "H -0.358 -1.109 -2.308", "H -0.504 -2.501 -3.011", "H -1.585 -1.688 0.482", "H -1.068 -2.307 -0.962", "H -1.896 0.271 0.985", "H -2.619 -0.712 1.978"], "saddle 2": ["O -1.396 -0.973 -1.844", "Ge -1.012 0.621 -0.956", "O 0.706 0.651 -1.727", "O -1.876 1.790 -2.088", "Si -1.400 0.470 1.599", "O 0.341 2.431 0.634", "O 0.068 1.511 1.723", "O 2.101 -1.129 -0.611", "O 0.222 -2.873 -0.781", "O 2.322 -0.079 1.733", "H -2.309 -1.251 -1.672", "H 1.126 1.504 -1.531", "H -2.210 2.556 -1.596", "H -0.974 0.119 3.009", "H -2.574 1.379 1.678", "H -1.974 -0.887 1.259", "H -0.136 3.233 0.913", "H 2.200 -0.792 0.350", "H 1.587 -0.367 -1.113", "H -0.428 -2.258 -1.220", "H 0.397 -3.576 -1.425", "H 1.431 -1.906 -0.620", "H 1.536 0.518 1.805", "H 2.251 -0.690 2.483"], "intermediate 2": ["O 1.101 -0.421 -1.901", "Ge 2.728 -0.969 -1.119", "O 1.631 -2.211 0.226", "O 2.687 0.526 0.012", "Si -3.063 -0.093 -1.723", "O -0.868 1.101 -1.256", "O -1.793 0.168 -0.633", "O 0.735 2.231 0.795", "O -0.479 -1.256 1.381", "O 0.174 0.823 3.050", "H 3.522 0.616 0.499", "H 0.822 -1.810 0.705", "H 0.876 -0.969 -2.669", "H -2.539 -0.705 -2.964", "H -3.939 -1.018 -0.973", "H -3.735 1.191 -2.018", "H 2.187 -2.626 0.906", "H 0.033 1.989 0.156", "H 1.488 1.648 0.518", "H 0.341 1.431 2.282", "H -0.263 -0.550 2.042", "H -0.975 -0.788 0.676", "H -0.587 1.202 3.515", "H -0.084 0.492 -1.506"], "saddle 3": ["O -2.108 -0.914 -2.300", "Ge -2.467 -0.550 -0.533", "O -0.881 -1.459 0.169", "O -1.442 1.290 -0.659", "Si 2.080 0.452 -0.593", "O 0.593 -0.152 -2.879", "O 0.995 0.865 -1.911", "O -0.582 -0.595 2.802", "O 1.320 -1.376 -0.832", "O -0.860 1.986 1.818", "H -1.208 -0.647 -2.582", "H -0.773 -1.253 1.128", "H -0.585 1.236 -1.153", "H 1.674 0.297 0.831", "H 2.365 1.945 -0.556", "H 3.415 -0.092 -0.943", "H -1.225 1.625 0.266", "H -1.579 2.447 2.276", "H 0.248 -1.458 -0.338", "H 1.895 -2.093 -0.524", "H -1.236 -0.909 3.447", "H 0.868 -0.981 -2.408", "H -0.786 1.108 2.261", "H 0.280 -0.772 3.211"], "intermediate 3": ["O -1.993 -1.096 -2.239", "Ge -2.520 -0.535 -0.581", "O -0.963 -1.505 0.384", "O -1.382 1.139 -0.655", "Si 2.364 0.229 -0.754", "O 0.570 -0.171 -2.875", "O 0.875 0.756 -1.795", "O -0.874 -0.619 2.942", "O 1.503 -1.224 -0.418", "O -0.920 1.933 1.826", "H -1.088 -0.821 -2.512", "H -0.921 -1.251 1.344", "H -0.460 1.005 -1.098", "H 3.502 -0.150 0.216", "H 2.020 1.521 -0.071", "H 3.207 0.269 -1.988", "H -1.217 1.501 0.270", "H -1.637 2.455 2.217", "H -0.029 -1.367 0.017", "H 2.009 -1.823 0.151", "H -0.085 -0.856 3.457", "H 0.588 0.411 -3.654", "H -0.921 1.080 2.319", "H -1.627 -0.881 3.496"], "saddle 4": ["O -1.988 -1.190 -2.237", "Ge -2.508 -0.544 -0.594", "O -0.960 -1.567 0.416", "O -1.376 1.037 -0.718", "Si 2.399 0.165 -0.605", "O 0.527 -0.020 -2.905", "O 0.798 0.804 -1.750", "O -0.787 -0.531 2.926", "O 1.516 -1.288 -0.494", "O -0.985 2.013 1.787", "H -1.120 -0.851 -2.542", "H -0.892 -1.258 1.358", "H -0.277 0.921 -1.213", "H 3.533 -0.271 0.314", "H 1.921 1.352 0.156", "H 3.169 0.404 -1.852", "H -1.267 1.465 0.174", "H -1.739 2.486 2.169", "H -0.045 -1.438 0.023", "H 1.999 -1.976 -0.012", "H 0.041 -0.716 3.399", "H 0.468 0.637 -3.621", "H -0.936 1.165 2.283", "H -1.492 -0.798 3.538"], "intermediate 4": ["O 1.514 -1.300 0.147", "Ge 0.127 -2.210 1.051", "O -1.261 -1.526 -0.354", "O -0.099 -0.724 2.200", "Si 2.769 1.522 -1.916", "O 0.765 2.320 1.449", "O -0.562 1.779 1.613", "O -1.208 1.050 -0.985", "O 1.571 1.072 -0.862", "O -3.781 -2.145 0.338", "H 2.013 -1.912 -0.417", "H -1.252 -0.546 -0.595", "H -0.388 0.818 1.876", "H 2.764 0.651 -3.119", "H 2.485 2.921 -2.307", "H 4.104 1.440 -1.272", "H 1.061 1.942 0.581", "H 1.566 0.128 -0.481", "H -0.620 -0.982 2.977", "H -2.199 -1.758 -0.104", "H -1.201 1.427 -0.076", "H -3.924 -2.004 1.288", "H -0.259 1.119 -1.228", "H -3.985 -3.083 0.197"], "saddle 5": ["O -0.410 -0.113 1.400", "Ge -1.873 0.063 0.253", "O -0.893 0.354 -1.271", "O -1.989 2.165 0.745", "Si 2.986 0.437 0.052", "O -2.276 -1.967 -0.283", "O -1.899 -3.544 -0.779", "O 0.269 3.354 0.127", "O 1.776 1.207 0.878", "O 0.808 -2.971 -0.411", "H -0.669 -0.206 2.331", "H -0.238 1.062 -1.162", "H -1.151 2.670 0.478", "H 3.439 -0.774 0.783", "H 4.102 1.404 -0.060", "H 2.544 0.033 -1.307", "H -3.080 -2.189 0.227", "H 0.951 0.679 1.119", "H 0.917 2.637 0.338", "H -2.733 2.606 0.301", "H 0.356 3.507 -0.826", "H -0.130 -3.228 -0.569", "H -2.126 -3.428 -1.719", "H 1.320 -3.758 -0.645"], "the products' complex": ["O -0.600 -1.177 1.862", "Ge -0.438 0.546 1.555", "O -0.622 1.289 3.153", "O -1.614 1.251 0.447", "Si 2.556 1.621 1.538", "O -2.514 -2.013 -1.782", "O 1.207 0.876 0.919", "O -1.212 0.400 -2.104", "O 1.289 -0.491 -1.513", "O -0.182 -2.593 -0.371", "H -0.444 -1.729 1.039", "H -0.780 2.246 3.108", "H -1.477 0.976 -0.499", "H 2.267 3.044 1.839", "H 3.603 1.523 0.497", "H 3.003 0.940 2.776", "H -0.260 0.133 -2.068", "H 0.430 -1.987 -0.841", "H 1.437 0.033 -0.696", "H 2.112 -0.444 -2.022", "H -2.173 -1.108 -1.970", "H -3.260 -1.879 -1.177", "H -1.035 -2.493 -0.856", "H -1.292 1.035 -2.831"]}, "run_times": ["search by a learned potential (OrbMol-v2) plus a model of solvation, 3 runs (24 atoms): 274 to 717 s each on 32 vCPUs (AMD EPYC).", "convergence of saddles, with the descents to their ends, by B3LYP-D4 in C-PCM water, in PySCF, 13 runs (24 atoms): 305 to 2,911 s each on 8 vCPUs (AMD EPYC, Intel Xeon).", "relaxation of the lowest candidates by B3LYP-D4 in C-PCM water, in PySCF, 7 runs (24 atoms): 34 to 413 s each on 8 vCPUs (AMD EPYC).", "vibrations by B3LYP-D4 in C-PCM water, in PySCF, 11 runs (24 atoms): 552 to 929 s each on 16 vCPUs (AMD EPYC, Intel Xeon).", "def2-TZVPD single points in PySCF, in four functionals in SMD water, and in ωB97M-V also in C-PCM and a vacuum, 21 runs (3 to 24 atoms): 18 to 1,519 s each on 4 vCPUs (AMD EPYC, Intel Xeon).", "search by a learned potential (OrbMol-v2) plus a model of solvation, 4 runs (11 to 13 atoms): 72 to 167 s each on 16 vCPUs (AMD EPYC).", "relaxation of the lowest candidates by B3LYP-D4 in C-PCM water, in PySCF, 5 runs (3 to 13 atoms): 17 to 307 s each on 4 vCPUs (AMD EPYC, Intel Xeon).", "vibrations by B3LYP-D4 in C-PCM water, in PySCF, 5 runs (3 to 13 atoms): 7 to 275 s each on 4 vCPUs (AMD EPYC, Intel Xeon).", "search by a learned potential (OrbMol-v2) plus a model of solvation, 2 runs (3 to 4 atoms): 10 to 60 s each on 4 vCPUs (AMD EPYC)."]}